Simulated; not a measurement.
{"material": "amorphous SiO₂/largely crystalline HfO₂ with an oxide layer of 50% Lu and 50% P", "family": "dipole layers between amorphous silica and largely crystalline hafnia", "design": {"dopant": "P", "codopant": "Lu", "share": 50}, "added_cations_1e14_per_cm2": {"Lu": 3.63, "P": 3.63}, "method": "Learned potentials made this structure. NEP89 quenched the two films, and PET-MAD relaxed them, and then, with every mass set to 25 u, melted the middle of the stack at 5000 K, held it at 3200 K for 4.5 ps, cooled it to 1400 K in 9 ps and then to 100 K, and relaxed it. r²SCAN at 500 eV (PAW, Γ point, dipole correction) then relaxed it for up to 12 steps, towards 0.12 eV/Å. Atoms tagged 0 stayed where the potentials put them, and those tagged 2 moved as one body. The undoped stacks' and crystalline oxides' values were calculated beforehand in the DFT code, with the same PAW files. A threshold shift is the vacuum step of a blank, which is the same stack with a layer of HfO₂, less this stack's. In trials with P alone, no chain of bonds joined the silica to the hafnia in 3 of 16 cells. The shift of such a cell is that of two separate faces with the oxide between them, and not of a bonded gate stack.", "check_against_measurements": "This method missed its check: for six elements, differences between mean shifts were 0.32 V off, where 0.25 was allowed and predicting no change gives 0.44. That supports a large change's direction, and not its size. The other quantities are unchecked. No measured shift was compared for Lu. No measured shift was compared for P.", "limits": "There is no silicon channel, gate metal or fixed charge, and the layer was put at the interface by hand. The potentials have no explicit long-range electrostatics. PET-MAD's energies favour large dipoles more than r²SCAN's do, so it probably exaggerates differences between layers. The slab's free faces can set its gap. The melt's height is fixed by an assumed volume for each oxide, which the added thickness mostly repeats.", "note": "This is one small glass. Its step scatters from glass to glass by 0.6 to 1.2 V, depending on the layer, so only the mean of many is a prediction. A state's shares are as the DFT code divides it among the atoms, and another division would give other shares.", "zero_of_the_shifts": "The blank only adds HfO₂ to HfO₂, which should shift nothing, yet its vacuum step lies 0.26 ± 0.05 V from that of the stack with no layer, for an unknown cause. So the zero of these shifts is unsure by about that much, and those from the blank were mostly more negative than the measured ones.", "threshold_shift_of_all_cells_V": {"mean": -0.295, "standard_error": 0.094, "cells": 126, "mean_from_the_stack_with_no_layer": -0.034}, "r2SCAN": {"vacuum_step_hafnia_less_silica_eV": -0.28, "slab_gap_eV": 4.248, "highest_filled_state_shares": {"O": 0.95, "Si": 0.0, "Hf": 0.05, "P": 0.0, "Lu": 0.0}, "lowest_empty_state_shares": {"O": 0.67, "Si": 0.24, "Hf": 0.03, "P": 0.01, "Lu": 0.05}, "threshold_shift_V": -1.245, "largest_force_left_eV_per_angstrom": 0.045, "dopants": {"Lu": {"effective_coordination_number": 4.71, "oxygen_bond_angstrom": 2.162, "share_of_its_oxygens_on_Si": 0.4, "share_of_its_oxygens_on_Hf": 0.55}, "P": {"effective_coordination_number": 3.92, "oxygen_bond_angstrom": 1.536, "share_of_its_oxygens_on_Si": 0.19, "share_of_its_oxygens_on_Hf": 0.5}}, "Si_O_Si_bridges": 42, "oxygens_on_one_Si": 12, "O_O_bonds": 0}, "structure_from_the_learned_potentials": {"cell_angstrom": [10.5, 10.5, 30.0], "elements": "O Si Si O O O Si O O O O Si O Si Si O Si Si O O O Si Si O O O O O O O O O Si O O O Si Si O O O Si O O O O Si O Si O Si O O O O Si O O Si Si O O Si Si O O Si O Si O O O Hf O O Hf O O Hf O O O Hf Hf Hf O O Hf O O Hf O O Hf O O O Hf O O O O O O Hf Hf O O O O O O O O O O O Hf Hf O O O O O O Hf Hf O O Hf O O Hf Hf Hf O O O O Hf O Hf Hf Hf P Lu Lu O P P Lu O Lu O O O O O O O O O O O O O O P", "tags": "110111100111101011111011101101111001010000000011000001100111110010010000122122112221122122111222111111122111211212221221112122122211222221111221111111111111111111111111", "positions_angstrom": [[1.699, 2.586, 9.668], [1.731, 7.909, 9.488], [0.545, 3.571, 9.01], [2.612, 0.621, 11.189], [0.054, 4.648, 10.206], [8.408, 3.16, 12.109], [4.449, 2.914, 12.889], [4.433, 6.752, 5.424], [5.133, 9.379, 5.919], [8.869, 9.143, 10.867], [4.86, 5.504, 9.664], [10.025, 6.154, 10.6], [7.904, 0.648, 12.798], [8.955, 9.348, 7.06], [3.309, 8.657, 14.271], [5.259, 4.156, 5.479], [5.006, 8.286, 16.666], [9.082, 8.274, 12.265], [8.326, 6.38, 14.598], [4.484, 1.828, 9.856], [7.304, 5.532, 12.417], [8.358, 6.497, 8.314], [3.485, 9.783, 11.338], [3.005, 7.12, 14.096], [3.225, 3.012, 11.835], [4.256, 7.725, 7.861], [8.619, 6.387, 9.871], [7.489, 7.986, 12.878], [6.817, 6.023, 8.237], [5.752, 3.464, 12.163], [4.064, 3.718, 16.817], [3.865, 9.376, 12.871], [5.56, 0.572, 9.625], [9.848, 2.943, 8.036], [9.446, 10.3, 8.274], [5.83, 6.531, 14.204], [4.066, 5.213, 5.857], [2.976, 2.062, 10.545], [5.896, 3.523, 7.89], [5.955, 1.586, 5.964], [10.474, 4.151, 5.747], [6.244, 3.152, 6.344], [1.408, 8.662, 8.097], [2.59, 8.597, 5.856], [10.284, 9.016, 6.134], [8.441, 7.936, 7.634], [7.155, 4.055, 11.718], [9.515, 1.162, 10.692], [6.064, 0.06, 6.578], [7.864, 3.404, 6.157], [1.165, 8.214, 6.564], [2.559, 4.74, 5.41], [1.379, 4.453, 7.913], [7.184, 0.519, 9.835], [2.076, 9.435, 14.933], [1.242, 4.994, 6.361], [0.971, 6.608, 6.393], [2.486, 6.496, 9.373], [9.058, 1.646, 12.222], [8.765, 10.488, 9.864], [4.983, 9.962, 10.697], [7.083, 4.145, 10.11], [9.262, 3.897, 6.822], [3.867, 6.323, 8.65], [2.602, 8.702, 10.57], [5.434, 0.229, 8.078], [4.122, 8.143, 6.263], [0.344, 7.416, 10.042], [6.134, 4.733, 8.951], [9.126, 5.378, 7.463], [7.634, 10.082, 6.421], [3.843, 5.244, 7.456], [0.098, 9.202, 15.33], [5.47, 7.691, 22.774], [5.469, 10.414, 22.58], [8.307, 0.666, 16.522], [8.97, 7.69, 22.772], [7.222, 5.204, 24.535], [6.89, 7.58, 19.444], [8.813, 6.812, 18.866], [8.972, 10.414, 22.581], [0.219, 2.763, 24.585], [8.97, 3.911, 24.162], [0.376, 7.597, 19.146], [5.199, 2.382, 15.627], [3.719, 5.205, 24.535], [8.968, 2.44, 22.772], [8.991, 5.083, 20.477], [3.719, 8.013, 24.587], [7.22, 2.763, 24.59], [8.954, 0.278, 20.301], [7.178, 1.187, 20.97], [7.226, 6.429, 21.01], [8.971, 9.16, 24.164], [0.221, 8.012, 24.586], [0.221, 10.455, 24.537], [0.042, 7.875, 16.942], [2.058, 4.651, 20.285], [8.046, 4.945, 17.01], [8.605, 0.718, 18.415], [3.84, 3.702, 20.453], [5.473, 6.079, 19.055], [4.035, 9.264, 17.607], [0.219, 5.205, 24.535], [1.971, 3.91, 24.162], [5.514, 4.724, 20.54], [10.404, 9.407, 19.798], [2.238, 8.583, 19.753], [7.22, 10.453, 24.537], [3.713, 0.678, 20.966], [0.125, 4.028, 20.333], [8.972, 5.164, 22.577], [2.027, 4.943, 16.168], [1.971, 10.413, 22.58], [5.471, 5.165, 22.579], [5.471, 2.44, 22.774], [7.493, 9.308, 20.191], [5.471, 3.911, 24.162], [7.22, 6.576, 23.061], [9.703, 6.739, 12.084], [8.836, 2.79, 15.943], [0.065, 6.596, 20.875], [1.971, 2.439, 22.772], [4.148, 6.948, 16.946], [3.72, 2.764, 24.588], [3.72, 1.324, 23.063], [5.621, 10.468, 20.508], [7.221, 8.012, 24.589], [1.969, 5.164, 22.579], [1.97, 9.16, 24.163], [7.347, 3.984, 20.233], [3.652, 6.251, 20.911], [0.219, 6.575, 23.061], [5.471, 9.161, 24.164], [0.219, 1.324, 23.062], [1.97, 7.691, 22.77], [3.72, 10.454, 24.538], [5.101, 8.565, 19.932], [0.268, 1.136, 20.924], [1.866, 10.466, 20.409], [6.57, 0.76, 15.449], [7.219, 1.325, 23.063], [3.72, 6.576, 23.061], [3.674, 7.245, 19.169], [3.913, 0.329, 17.845], [8.486, 7.12, 16.629], [0.238, 2.47, 15.021], [4.024, 0.958, 16.482], [2.485, 3.7, 16.961], [7.585, 3.672, 16.362], [6.233, 10.286, 13.631], [10.363, 1.844, 13.127], [3.885, 5.632, 15.227], [2.581, 0.549, 18.53], [1.924, 2.486, 16.21], [4.882, 1.486, 13.584], [10.259, 0.6, 15.811], [4.794, 8.888, 15.14], [1.924, 6.197, 18.911], [4.113, 3.706, 14.245], [6.503, 8.083, 17.283], [6.667, 3.858, 15.126], [8.532, 9.242, 15.909], [6.743, 2.672, 17.194], [9.962, 8.918, 13.442], [5.145, 0.706, 18.664], [2.092, 3.647, 18.419], [7.201, 6.539, 13.601]]}, "structure_after_r2SCAN": {"cell_angstrom": [10.5, 10.5, 30.0], "elements": "O Si Si O O O Si O O O O Si O Si Si O Si Si O O O Si Si O O O O O O O O O Si O O O Si Si O O O Si O O O O Si O Si O Si O O O O Si O O Si Si O O Si Si O O Si O Si O O O Hf O O Hf O O Hf O O O Hf Hf Hf O O Hf O O Hf O O Hf O O O Hf O O O O O O Hf Hf O O O O O O O O O O O Hf Hf O O O O O O Hf Hf O O Hf O O Hf Hf Hf O O O O Hf O Hf Hf Hf P Lu Lu O P P Lu O Lu O O O O O O O O O O O O O O P", "tags": "110111100111101011111011101101111001010000000011000001100111110010010000122122112221122122111222111111122111211212221221112122122211222221111221111111111111111111111111", "positions_angstrom": [[1.694, 2.569, 9.598], [1.727, 7.895, 9.476], [0.545, 3.571, 9.01], [2.585, 0.638, 11.085], [0.062, 4.643, 10.211], [8.364, 3.19, 12.125], [4.387, 2.977, 12.804], [4.433, 6.752, 5.424], [5.133, 9.379, 5.919], [8.871, 9.164, 10.798], [4.862, 5.506, 9.659], [10.025, 6.151, 10.596], [7.848, 0.682, 12.742], [8.955, 9.348, 7.06], [3.202, 8.712, 14.168], [5.259, 4.156, 5.479], [4.825, 8.419, 16.564], [9.067, 8.306, 12.199], [8.265, 6.464, 14.514], [4.493, 1.86, 9.823], [7.276, 5.578, 12.348], [8.358, 6.497, 8.314], [3.462, 9.814, 11.273], [2.962, 7.173, 13.913], [3.17, 3.064, 11.741], [4.256, 7.725, 7.861], [8.617, 6.378, 9.868], [7.462, 8.024, 12.748], [6.817, 6.023, 8.237], [5.683, 3.558, 12.087], [3.942, 3.819, 16.742], [3.79, 9.467, 12.813], [5.565, 0.602, 9.615], [9.848, 2.943, 8.036], [9.446, 10.3, 8.274], [5.776, 6.648, 14.076], [4.066, 5.213, 5.857], [2.969, 2.081, 10.476], [5.896, 3.523, 7.89], [5.955, 1.586, 5.964], [10.474, 4.151, 5.747], [6.244, 3.152, 6.344], [1.408, 8.662, 8.097], [2.59, 8.597, 5.856], [10.284, 9.016, 6.134], [8.441, 7.936, 7.634], [7.123, 4.087, 11.695], [9.483, 1.214, 10.65], [6.064, 0.06, 6.578], [7.864, 3.404, 6.157], [1.165, 8.214, 6.564], [2.559, 4.74, 5.41], [1.379, 4.453, 7.913], [7.183, 0.552, 9.804], [1.952, 9.442, 14.847], [1.242, 4.994, 6.361], [0.971, 6.608, 6.393], [2.481, 6.483, 9.359], [9.008, 1.668, 12.183], [8.759, 10.518, 9.836], [4.974, 9.992, 10.667], [7.104, 4.135, 10.082], [9.262, 3.897, 6.822], [3.867, 6.323, 8.65], [2.612, 8.695, 10.533], [5.434, 0.229, 8.078], [4.122, 8.143, 6.263], [0.336, 7.402, 10.007], [6.134, 4.733, 8.951], [9.126, 5.378, 7.463], [7.634, 10.082, 6.421], [3.843, 5.244, 7.456], [-0.031, 9.328, 15.256], [5.187, 7.805, 22.61], [5.186, 10.528, 22.416], [8.16, 0.79, 16.392], [8.686, 7.804, 22.608], [6.938, 5.318, 24.371], [6.636, 7.716, 19.324], [8.559, 6.952, 18.726], [8.689, 10.528, 22.417], [-0.064, 2.878, 24.421], [8.686, 4.026, 23.998], [0.14, 7.733, 19.033], [5.052, 2.46, 15.554], [3.435, 5.319, 24.372], [8.684, 2.554, 22.608], [8.716, 5.198, 20.307], [3.436, 8.127, 24.423], [6.936, 2.877, 24.427], [8.684, 0.392, 20.184], [6.899, 1.318, 20.803], [6.953, 6.536, 20.855], [8.688, 9.275, 24.0], [-0.063, 8.127, 24.423], [-0.063, 10.569, 24.374], [-0.154, 8.023, 16.845], [1.784, 4.809, 20.138], [7.893, 5.063, 16.881], [8.369, 0.776, 18.272], [3.558, 3.847, 20.314], [5.212, 6.225, 18.91], [3.801, 9.377, 17.458], [-0.065, 5.319, 24.372], [1.687, 4.025, 23.998], [5.243, 4.854, 20.379], [10.143, 9.532, 19.691], [1.978, 8.728, 19.595], [6.936, 10.568, 24.374], [3.432, 0.81, 20.798], [-0.144, 4.161, 20.137], [8.688, 5.278, 22.414], [1.967, 5.097, 15.994], [1.687, 10.528, 22.417], [5.187, 5.279, 22.415], [5.187, 2.554, 22.611], [7.221, 9.433, 20.085], [5.187, 4.025, 23.998], [6.936, 6.69, 22.898], [9.707, 6.768, 12.067], [8.671, 2.911, 15.792], [-0.185, 6.701, 20.727], [1.687, 2.553, 22.609], [3.988, 7.069, 16.792], [3.436, 2.878, 24.424], [3.436, 1.438, 22.9], [5.345, 10.602, 20.352], [6.937, 8.127, 24.425], [1.686, 5.279, 22.415], [1.687, 9.275, 23.999], [7.072, 4.11, 20.06], [3.379, 6.391, 20.751], [-0.064, 6.689, 22.897], [5.187, 9.275, 24.0], [-0.065, 1.439, 22.898], [1.686, 7.805, 22.607], [3.436, 10.569, 24.375], [4.841, 8.704, 19.77], [-0.008, 1.277, 20.764], [1.587, 10.607, 20.245], [6.403, 0.847, 15.373], [6.936, 1.439, 22.9], [3.436, 6.69, 22.897], [3.421, 7.384, 19.016], [3.65, 0.447, 17.674], [8.298, 7.279, 16.533], [0.107, 2.586, 14.928], [3.795, 1.042, 16.292], [2.357, 3.86, 16.823], [7.429, 3.798, 16.228], [6.146, 10.329, 13.578], [10.334, 1.834, 13.057], [3.858, 5.724, 15.084], [2.304, 0.658, 18.329], [1.813, 2.646, 16.064], [4.819, 1.55, 13.464], [10.144, 0.721, 15.756], [4.669, 8.981, 15.032], [1.676, 6.347, 18.746], [3.999, 3.757, 14.149], [6.322, 8.248, 17.17], [6.505, 3.989, 15.004], [8.366, 9.372, 15.712], [6.601, 2.791, 17.063], [9.921, 8.997, 13.355], [4.866, 0.851, 18.503], [1.882, 3.826, 18.252], [7.156, 6.614, 13.501]]}, "run_times": ["melt and quench of 2 cells with the learned potential PET-MAD, 64 runs (168 atoms): 2,691 to 5,800 s each on 4 vCPUs (AMD EPYC, Intel Xeon).", "r²SCAN relaxation, 128 runs (168 atoms): 142 to 1,393 s each on 16 vCPUs (AMD EPYC, Intel Xeon).", "HSE06 single point, 4 runs (168 atoms): 432 to 876 s each on 16 vCPUs (AMD EPYC, Intel Xeon)."]}